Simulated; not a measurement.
{"formula": "MgRhOsO6", "space_group": "P4_2nm", "property": "electric field gradients and quadrupole couplings", "method": {"name": "r²SCAN", "program": "dft", "known_error": "These runs use the DFT code's usual PAW data, as the ground state did."}, "notes": ["The gradients are for atoms at rest. Vzz is the tensor's principal value of largest size. A coupling is the size of eQVzz/h, for the isotope's tabulated quadrupole moment Q (Stone, IAEA, INDC(NDS)-0833, 2021). A site's number counts its element's sites in the structure's order.", "Spin–orbit coupling is left out, which can move the gradients at and beside Os. In our tests it moved some heavy elements' by next to nothing, and Bi's in Bi₂Se₃ by over half.", "We haven't compared a gradient at Os with measurement, so the known error doesn't cover it.", "The gradients are those of the magnetic state, whose order, uneven filling of the orbitals or slight distortion can give a site a gradient or an asymmetry that the structure's symmetry forbids. Where it makes a site's atoms differ, the largest is given. An NQR line leaves out the hyperfine field of that order, which would split it.", "The gradient at Os depends on how its open d shell is filled, which spin–orbit coupling, left out here, can change. In our tests on four salts of Fe with nearly degenerate d orbitals, the splittings were mostly 1.6 to 3 times too large.", "The remaining notes are on the crystal's structure and ground state.", "The ground state's band edges weren't searched for again with spin–orbit coupling, so its gap with that may be too wide. The ground state's two gaps alone don't show whether spin–orbit coupling has inverted the bands.", "The magnetic orders were compared without spin–orbit coupling, which is strong on Os, and can change which is lowest.", "r²SCAN can choose the wrong magnetic order, or give one to a crystal that really has none."], "caution": "The crystal's structure or ground state is in some doubt; see the notes after the results.", "structure": {"cell": {"a": 4.573, "c": 9.106}, "sites": [["Mg", "2a", 0, 0, 0], ["Rh", "2a", 0, 0, 0.3293], ["Os", "2a", 0, 0, 0.6683], ["O", "4c", 0.1855, 0.1855, 0.5051], ["O", "4c", 0.1959, 0.1959, 0.8226], ["O", "4c", 0.2085, 0.2085, 0.1676]], "relaxed_in": "r²SCAN", "starting_structure": "a calculated one from the Alexandria database"}, "values": {"sites": {"Mg": {"Vzz_1e21_V_per_m2": 0.46, "asymmetry": 0.71, "isotope": "25Mg", "quadrupole_coupling_size_MHz": 2.24, "highest_NQR_line_MHz": 0.621}, "Rh": {"Vzz_1e21_V_per_m2": -1.71, "asymmetry": 0.5}, "Os": {"Vzz_1e21_V_per_m2": -18.9, "asymmetry": 0.66, "Vzz_axis": "along c", "isotope": "189Os", "quadrupole_coupling_size_MHz": 394, "highest_NQR_line_MHz": 211}, "O1": {"Vzz_1e21_V_per_m2": 5.3, "asymmetry": 0.63, "isotope": "17O", "quadrupole_coupling_size_MHz": 3.28, "highest_NQR_line_MHz": 0.923}, "O2": {"Vzz_1e21_V_per_m2": 6.68, "asymmetry": 0.03, "isotope": "17O", "quadrupole_coupling_size_MHz": 4.13, "highest_NQR_line_MHz": 1.24}, "O3": {"Vzz_1e21_V_per_m2": 7.41, "asymmetry": 0.09, "isotope": "17O", "quadrupole_coupling_size_MHz": 4.59, "highest_NQR_line_MHz": 1.37}}}, "ground_state": {"method": "r²SCAN", "program": "dft", "energy_above_hull_meV_per_atom": 6, "magnetic_order": "antiferromagnetic"}, "notes_on_the_results": {"notes": ["By Löwdin's projections in the DFT code, Os's d orbitals hold 5.58 electrons, and dxy + dx²−y² − (dxz + dyz)/2 − dz² is −0.08, with z along the axis of Vzz. These counts move charge from anions to cations, so they compare only between sites with like neighbours, and to about 0.03 electron. A positive imbalance makes Vzz more positive, but uneven p orbitals, which aren't counted, often outweigh it.", "The remaining notes are on the crystal's structure and ground state.", "Without a U, the gap in r²SCAN of a compound with moments on an open d shell can be several times too narrow."]}, "run_times": {"this_property": ["r²SCAN single point with electric field gradients (36 atoms, 256 k-points, spin-polarised): 2.1 min on 16 vCPUs (Intel Xeon).", "r²SCAN single point (36 atoms, 256 k-points, spin-polarised): 3.7 min on 16 vCPUs (Intel Xeon).", "Together these used 93 vCPU-minutes."]}}